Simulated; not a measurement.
{"formula": "Na2LuMoO4(PO4)", "space_group": "Ibca", "property": "point defect", "of": {"defect": "Nb on Mo's site"}, "method": {"name": "r²SCAN supercell at one k-point, searched from several starting structures in PBEsol, relaxed in VASP, given its energies by single points in our DFT code, corrected for its size, and set against HSE06's band edges", "program": "VASP 6.6.1 for the supercells' structures, with our DFT code for their energies, our DFT code for the band edges and the permittivity, and pydefect 0.10.1 for the correction", "known_error": "Twenty-four acceptors' levels were 0.26 eV from measured ones on average, and mostly too deep, and localised holes were up to 0.8 eV too deep; formation energies were 0.5 eV off for Schottky and Frenkel pairs, nearly all in halides, and a like calculation of neutral oxygen vacancies was 0.8 eV off. All those tests but the oxygen vacancies' had VASP's energies for the supercells, and not our DFT code's. The cells weren't relaxed again in our DFT code, which would usually change the energies only slightly. A capture's relaxation and emission peak are more sensitive to that."}, "notes": ["Charges from +3 to −1 were calculated, in a supercell of 104 atoms whose images lie 11.3 Å apart. There, at one mean-value k-point, away from Γ, VASP relaxed 17 defect structures with PBEsol, and then, with r²SCAN, the best at each charge that the defect held. A relaxation stops, often at its first step in the second functional, once it is predicted to gain under 4 meV more in the first or 8 meV in the second, and that gain is counted. One that runs out of steps may have up to 50 meV left. The size correction (after Kumagai and Oba) uses a static permittivity of 6 to 26 by axis.", "Where Nb has a partly filled d or f shell, its levels are less sure, since r²SCAN misplaces such a shell.", "Only the nearest neighbours are listed, so longer bonds may be left out. In such a compound of Mo, HSE06's gap may be too wide as well as too narrow, and the levels' depths err with it. The edges' error also passes into the formation energies of charged states, and of those with a shallow or localised carrier.", "The remaining notes are on the crystal's structure and ground state.", "In a wide-gap oxide of Ti, V, Nb, Ta, Mo or W, the gap in r²SCAN is typically 0 to 15% below the measured edge of absorption, by our tests."], "structure": {"cell": {"a": 6.772, "b": 11.962, "c": 17.936}, "sites": [["Na", "16f", 0.0077, 0.0588, 0.1536], ["Lu", "8d", 0.25, 0.3207, 0], ["Mo", "8e", 0, 0.25, 0.3239], ["P", "8d", 0.25, 0.0676, 0], ["O", "16f", 0.0387, 0.1296, 0.7701], ["O", "16f", 0.0728, 0.1482, 0.0069], ["O", "16f", 0.214, 0.2278, 0.3802], ["O", "16f", 0.2402, 0.009, 0.5684]], "relaxed_in": "r²SCAN", "starting_structure": "a calculated one from the Materials Project"}, "values": {"host_band_gap_eV": 5.71, "stable_charges": null, "transition_levels": [{"charges": "+2/0", "above_valence_band_eV": null, "below_conduction_band_eV": null}, {"charges": "0/-1", "above_valence_band_eV": 2.1, "below_conduction_band_eV": 3.62, "kind": "hole localised at the defect"}], "formation_energy_with_fermi_level_at_valence_band_top_eV": {"+2": -0.76, "+1": null, "0": 2.0, "-1": 4.1}, "formation_energy_with_fermi_level_in_mid_gap_eV": 1.24, "growth_for_these_energies": {"favours_the_defect": "most", "chemical_potentials_from_elements_at_0_K_eV": {"Nb": -7.77, "Mo": -6.0}, "in_equilibrium_with": ["the phases into which the crystal would decompose, in its place", "O₂ gas at 1000 K and 1 bar", "solid LuPO₄ from the Materials Project", "solid Na₂MoO₄ from the Materials Project", "solid LuNbO₄ from the Materials Project", "solid NaNbO₃ from the Materials Project", "solid Na₃Lu(PO₄)₂ (structure by analogy)"]}, "unpaired_electrons": {"+2": 1, "0": 1, "-1": 0}, "capture_of_a_carrier": {"charge_before": 0, "captures": "electron", "zero_phonon_line_eV": 3.61, "relaxation_energy_eV": 1.28, "mean_phonon_energy_meV": 65, "huang_rhys_factor": 19.7, "classical_barrier_to_nonradiative_capture_eV": 1.07, "emission_peak_if_radiative_eV": 2.34, "emission_width_at_300_K_eV": 0.74}}, "ground_state": {"method": "r²SCAN", "program": "our DFT code", "energy_above_hull_meV_per_atom": 19, "magnetic_order": "none"}, "notes_on_the_results": {"notes": ["Aligned by the mean electrostatic potential, HSE06's valence-band top lies 0.80 eV below r²SCAN's, and its conduction-band bottom 0.37 eV above r²SCAN's, whose gap is 4.55 eV with the supercell's settings. Unless it is said below, a deep level stays put while those edges move, so its depth changes by that edge's shift.", "The formation energies and levels are from single points in our DFT code with r²SCAN, at the same k-point, on the structures that VASP relaxed: the perfect cell's and the defect's at charges of +3, +2, +1, 0 and −1, and also as the trapped hole distorts it. The elements' energies are our DFT code's too, as the chemical potentials are. The structures, the spins, the orbitals that decide which states count and the relaxation that follows a capture are VASP's. So are r²SCAN's own gap and band edges above, and the energy by which the perfect crystal traps a carrier, which therefore compares only roughly with the energies here.", "The level (+2/0) isn't settled, since if the localised hole comes out too deep, it comes out too near the valence band. At the level (0/−1) the hole is localised on a single O (one with 2 Na and 1 Nb neighbours). Its energy is taken from the orbital that it empties, in the distorted cell with that orbital filled, since r²SCAN would spread it out, and moves with the valence-band top from r²SCAN to HSE06.", "At a charge of −1, it has 4 O at 1.84 to 1.93 Å, where Mo had 4 O at 1.75 to 1.79 Å. At a charge of +2, with one unpaired electron and 93% of the atoms' spin on two O, it has 5 O at 1.80 to 2.19 Å, where Mo had 4 O at 1.75 to 1.79 Å, and lies 1.0 Å off the site, and one O atom has moved 1.8 Å off its site, and two O have formed a bond of 1.35 Å. At a charge of 0 the defect has the localised hole. 75% of its orbital is on one O, with 14% on another O nearby. The first O's bond to Nb, of 1.84 Å, lengthens by 0.12 Å, and its 2 bonds to Na, of 2.22 to 2.40 Å, lengthen by between 0.05 and 0.46 Å. The O moves 0.20 Å relative to those neighbours.", "These energies put the crystal 19 meV per atom above its competing phases of other formulas, which is within the functional's error, so it is taken as level with them, which narrows the chemical potentials' range or fixes them.", "At a charge of 0 the defect can capture an electron from the conduction-band bottom, which frees 3.61 eV. The atoms then move, by 3.9 amu^½ Å in mass-weighted distance, and give 1.28 eV to phonons, so the emission peaks at 2.34 eV. Of that relaxation, 0.49 eV is the correction for the cell's size, mostly for the ions' polarisation beyond it. The motion and its forces are only those within the cell. By the forces that set off that motion, the phonons' mean energy is 65 meV, and so the Huang–Rhys factor is 20. That makes the band 0.68 eV wide at half its height in the cold, and 0.74 eV at 300 K. The two states' parabolas cross 1.1 eV up, which is the classical barrier to capture without light. Any error in HSE06's gap passes into these energies. Stiff modes rule the phonons' mean energy, so the Huang–Rhys factor is a lower bound. This isn't the light of a transition within Nb's own d or f shells, which wasn't calculated. The electron is taken from its band's edge, though by this method it first traps itself in this crystal, by 1.40 eV, which would lower the zero-phonon line by as much. In our tests in GaN, this method's emission peaks were 0.15 to 0.9 eV too low.", "By this method a hole also traps itself in the perfect crystal, by 0.95 eV, so no more than the rest of its depth binds it to the defect.", "O₂ is taken as no richer than at 1000 K and 1 bar, and all else is at 0 K. With the Fermi level near enough to the valence-band top, or less than 1.62 eV below the conduction-band bottom, its energy is below zero, so it would form until it had pushed the Fermi level back.", "With two or more holes, this defect may have a lower structure than the search found, since two O atoms can then bond, and not every pair was tried. So the values that this is likeliest to change aren't given, and the others are for the structures that were found."]}, "run_times": {"this_property": ["Our DFT code, r²SCAN single point (52 atoms, 16 k-points): 37 s on 4 vCPUs (Intel Xeon).", "Our DFT code, HSE06 single point with band energies (52 atoms, 16 k-points, bands at 2 k-points): 4.6 min on 32 vCPUs (Intel Xeon).", "Our DFT code, r²SCAN single point with band energies (52 atoms, 45 k-points, bands at 4 k-points): 22 s on 16 vCPUs (Intel Xeon).", "Our DFT code, r²SCAN DFPT Γ-point phonons, permittivity and Born charges with their ground state (52 atoms, 16 k-points, further k-points of its own for the field's response): 9.2 min on 16 vCPUs (Intel Xeon).", "pydefect, finite-size charge corrections, 31 runs: 2 to 6 s each on 4 vCPUs, summing to 89 s.", "Our DFT code, r²SCAN single point, 7 runs (104 atoms, 1 k-point): from 28 s to 2.0 min (both of those: charged cell) on 4 vCPUs (Intel Xeon), summing to 9.8 min.", "Our DFT code, r²SCAN single point with band energies (52 atoms, 45 k-points, bands at 12 k-points): 93 s on 4 vCPUs (Intel Xeon).", "Its runs, timed or not, include those on the perfect crystal, and any on an element, but not those behind its hull of competing phases."]}}